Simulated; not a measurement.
{"formula": "MoIr5", "space_group": "P-62m", "property": "optical response and colour of a metal", "method": {"name": "r²SCAN", "program": "dft", "known_error": "In our tests on 21 metals, its reflectance near 633 nm missed the measured one by 4 percentage points in the median, but by 19 to 28 in copper, TiN and AuAl₂, and in an earlier test by 38 in VN."}, "notes": ["The spectrum is that of independent particles, without local fields or spin–orbit coupling. The free electrons' damping isn't calculated, but taken as 0.1 eV. The transitions between bands are smeared by 0.1 eV, and their lifetimes, which would smooth peaks and dips, are left out.", "A reflectance is a flat surface's at normal incidence, and the colour is that of its mirror reflection in daylight. They and ε are means over polarisations. The film is free-standing and has that mean ε, and the sunlight is AM1.5G. The sphere is far smaller than the wavelength, and a value for a range is a mean over photon energy. The dip is the lowest clear local minimum from 390 to 750 nm, and its place is only rough.", "The lowest plasmon is taken as the first energy at which ε₁ rises through zero with an ε₂ under 2, or under 5 if that zero is sharp. The strongest peak of energy loss can lie far higher. Over 8 eV ε₁ often grazes zero, so the plasmon can be many eV wide, and another zero could have counted. Its energy hasn't been tested against measurement."], "caution": "The crystal's structure or ground state is in some doubt; see the notes after the results.", "structure": {"cell": {"a": 4.766, "c": 4.378}, "sites": [["Mo", "1a", 0, 0, 0], ["Ir", "2c", "1/3", "2/3", 0], ["Ir", "3g", 0.3378, 0, 0.5]], "relaxed_in": "r²SCAN", "starting_structure": "a calculated one from the Alexandria database"}, "values": {"unscreened_plasma_energy_of_free_electrons_eV": 5.44, "least_unscreened_plasma_energy_over_polarisations_eV": 4.56, "polarisation_of_plasmon_and_onset": "along c", "lowest_plasmon_eV": 12.15, "interband_onset_eV": null, "reflectance_percent": {"450 nm": 67, "550 nm": 67, "633 nm": 68, "650 nm": 68}, "permittivity_at_633_nm": {"ε1": -6.3, "ε2": 44}, "dip_in_reflectance": {"wavelength_nm": 400, "reflectance_percent": 63}, "interband_ε2": {"0.5 eV": 104, "0.75 eV": 76, "1 eV": 76, "1.25 eV": 56, "1.5 eV": 69, "2 eV": 43, "3 eV": 26, "5 eV": 11}, "plasmonic_quality_−ε1/ε2_at_633_nm": 0.14, "colour_CIELAB": {"L*": 85, "a*": 1, "b*": 1, "C*": 1}, "sunlight_absorbed_by_an_opaque_piece_percent": 30, "daylight_through_a_10_nm_film_percent": 9, "width_of_hyperbolic_range_eV": 0.0, "absorption_of_a_small_sphere_in_water_um2_per_um3": {"400 to 700 nm": 7.5, "700 to 1350 nm": 2.2}, "mean_interband_ε2_from_800_to_2500_nm": 71}, "ground_state": {"method": "r²SCAN", "program": "dft", "energy_above_hull_meV_per_atom": 38, "magnetic_order": "none"}, "notes_on_the_results": {"notes": ["The free electrons' plasma energy is 5.44 eV (4.6 across c and 6.9 along c). The plasmon is given for light polarised along c, where the crystal conducts best. That polarisation's ε₁ first rises through zero at 9.49 eV, but with an ε₂ of 3.4 that is too damped to count as a plasmon. With such a loss a zero counts only if its width is under a fifth of its energy, and this one's width is 4.89 eV. The lowest zero that is sharp, or has little loss, is the plasmon at 12.15 eV.", "For light polarised along c, the ε₂ of the transitions between bands is already over 1 at 0.3 eV, the lowest energy that is looked at, so no onset is given. A clear window, in which it stays under 1 just above the plasmon, is looked for only where the plasmon lies under 5 eV.", "The absorption of a small sphere of it in water has no strong, clear peak between 0.5 and 5 eV, but rises to 35 μm² per μm³ by 5 eV. The sphere's plasmon needs ε₁ near −3.5 and a small ε₂.", "From 0.56 eV to 1.53 eV, ε₁ is negative for one polarisation and positive for another. But to count as hyperbolic it has to be larger in size than ε₂ in both, and no such range is 0.05 eV wide. Within that stretch it comes nearest at 0.80 eV, where ε is 38 + 79i across c and −85 + 89i along c.", "The remaining notes are on the crystal's structure and ground state.", "Another structure of this formula, one from Alexandria in space group Cmmm, lies 21 meV per atom below the crystal."]}, "run_times": {"this_property": ["r²SCAN single point with independent-particle optics (6 atoms, 810 k-points, 109 bands, k·p interpolation between the k-points): 46 s on 4 vCPUs (AMD EPYC)."]}}